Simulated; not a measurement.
{"formula": "RhGe", "space_group": "Pnma", "property": "relaxed structure and ground state", "method": {"name": "LAK", "program": "VASP 6.6.1", "in_general": "The crystal is relaxed with density functional theory in VASP, a plane-wave PAW code, using LAK, a meta-GGA functional, with spin. DFT starts from a learned potential's guess (PET-MAD or PET-OMat) where that lies near the starting structure, and from the starting structure too where the guess goes far. A few collinear magnetic orders are tried wherever a moment survives, and the relaxation keeps the starting symmetry unless such an order lowers it. All this is at 0 K, for perfectly ordered crystals, without zero-point energy, spin–orbit coupling, a Hubbard U or long-range dispersion forces. VASP gives the energies, forces and stresses, and our own optimiser moves the atoms and the cell, with the stress corrected for the finite cutoff."}, "values": {"volume_Å3_per_atom": 15.7, "density_g_per_cm3": 9.28, "formation_energy_eV_per_atom": -0.516, "band_gap_eV": 0.0, "magnetic_order": "none"}, "structure": {"cell": {"a": 5.754, "b": 3.324, "c": 6.567}, "sites": [["Rh", "4c", 0.0025, 0.25, 0.2043], ["Ge", "4c", 0.1907, 0.25, 0.5625]], "relaxed_in": "LAK", "starting_structure": "a measured one from the Crystallography Open Database", "before_relaxation": {"space_group": "Pnma", "cell": {"a": 5.7, "b": 3.25, "c": 6.48}, "sites": [["Rh", "4c", 0.007, 0.25, 0.202], ["Ge", "4c", 0.191, 0.25, 0.564]]}}, "measured": ["Measured at an unlisted temperature: a = 5.700 Å, b = 3.250 Å and c = 6.480 Å (Wyckoff, Crystal Structures, volume 1, 1963; COD 9008941). The relaxed volume is 4.6% larger. In the measured cell, the relaxed fractional coordinates put every atom within 0.03 Å of its measured place."], "notes_on_the_results": {"notes": ["Relaxed RhGe: space group Pnma, 8 atoms in the primitive cell, 15.70 Å³ per atom, 9.28 g/cm³", "Neighbours: Rh has 6 Ge at 2.51 to 2.60 Å and 4 Rh (2 at 2.94 and 2 at 3.16 Å). Ge has 6 Rh at 2.51 to 2.60 Å and 2 Ge at 2.87 Å.", "Formation energy: −0.516 eV per atom, from fcc Rh (space group Fm-3m) and Ge (space group Fd-3m).", "Magnetism: no moments. No lower state came from starting with parallel spins.", "Band gap (LAK): none, so it is a metal. The density of states at the Fermi level, averaged over about 0.1 eV, is 0.50 per eV per atom."]}, "run_times": {"this_calculation": ["VASP, LAK single point, 3 runs (8 atoms, light settings): from 2.2 min (200 k-points) to 5.0 min (200 k-points, spin-polarised) on 4 vCPUs (AMD EPYC), summing to 9.8 min.", "VASP, LAK single point (8 atoms, 360 k-points): 2.1 min on 16 vCPUs (AMD EPYC).", "The learned potential PET-OMat, finite-difference Hessian to precondition DFT's relaxation, 2 runs (8 atoms): 10 s each on 4 vCPUs.", "VASP, LAK relaxation, 2 runs (8 atoms): 7.0 min (360 k-points, 3 steps) and 8.5 min (168 k-points, 7 steps) on 16 vCPUs (AMD EPYC).", "VASP, LAK single point with band energies (8 atoms, 360 k-points, bands at 186 k-points): 7.7 min on 16 vCPUs (AMD EPYC).", "Together these used 7.4 vCPU-hours."]}}